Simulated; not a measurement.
{"formula": "SrSn3Te4", "space_group": "Cmmm", "property": "band gap under pressure", "method": {"name": "r²SCAN+rVV10, from cells of slightly less and more volume with the shape and atoms relaxed, at 0 K", "program": "dft", "known_error": "In our tests of r²SCAN on nine mostly stiff crystals without moments, the gap's dE/d ln V was on average 1.0 eV from the measured one and its dE/dP 7 meV per GPa, though a soft crystal's error per GPa can be many times that."}, "notes": ["The remaining notes are on the crystal's structure and ground state.", "The ground state's two gaps alone don't show whether spin–orbit coupling has inverted the bands.", "With spin–orbit coupling a gap in r²SCAN+rVV10 is usually too narrow, unless the bands are inverted, so it needn't be nearer the real one than the gap without."], "caution": "Some of these results are doubtful; see the notes after them.", "structure": {"cell": {"a": 9.126, "b": 12.884, "c": 4.541}, "sites": [["Sr", "2a", 0, 0, 0], ["Sn", "2b", 0.5, 0, 0], ["Sn", "4f", 0.25, 0.25, 0.5], ["Te", "4h", 0.2579, 0, 0.5], ["Te", "4i", 0, 0.2541, 0]], "relaxed_in": "r²SCAN+rVV10", "starting_structure": "a calculated one from the Alexandria database"}, "values": {"gap_slope_with_pressure_meV_per_GPa": -66.9, "gap_slope_with_log_volume_eV": 2.91, "least_direct_gap_slope_with_log_volume_eV": 2.66, "hydrostatic_bulk_modulus_GPa": 43.5}, "ground_state": {"method": "r²SCAN+rVV10", "program": "dft", "energy_above_hull_meV_per_atom": 42, "band_gap_eV": 0.34, "band_gap_with_spin_orbit_eV": 0.1, "magnetic_order": "none"}, "notes_on_the_results": {"notes": ["With 1% less and more volume (steps of 0.01 in ln V), and the shape and atoms relaxed, the pressure changes by +0.44 and −0.43 GPa, which is a bulk modulus of 43.5 GPa. Each 1% of volume changes a by 0.32%, b by 0.34% and c by 0.35%.", "The r²SCAN+rVV10 gap changes by −29 meV when squeezed and by +29 meV when stretched, so dE/d ln V is 2.91 eV and dE/dP is −66.9 meV per GPa.", "The least direct gap changes by −27 meV when squeezed and by +26 meV when stretched, so its dE/d ln V is 2.66 eV and its dE/dP is −61.2 meV per GPa.", "Spin–orbit coupling more than halves the gap in r²SCAN+rVV10, so these values, which leave it out, may be far off.", "The remaining notes are on the crystal's structure and ground state.", "In r²SCAN+rVV10, a gap as narrow as this crystal's is often half the real one, or less."]}, "run_times": {"this_property": ["r²SCAN+rVV10 relaxation in a fixed cell, 6 runs (8 atoms, 128 k-points): from 5 s (1 step) to 14 s (3 steps) on 16 vCPUs, summing to 52 s.", "r²SCAN+rVV10 single point with band energies, 3 runs (8 atoms, 96 k-points, bands at 31 k-points): 15 s each on 4 vCPUs (Intel Xeon), summing to 45 s.", "Together these used 17 vCPU-minutes."]}}